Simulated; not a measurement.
{"series": "Wurtzites with 8 Gd on cation sites, in a cell of 48 formula units, stress-free", "what_changes": "the host", "about": "These values are gathered from the members' own records, and the series may have further members that aren't given here. A pair of members is compared in the methods that have both. The methods disagree on it if two put it in opposite orders, each by more than any stated margin, and it's otherwise too close to tell if one is within that margin. Signs are counted likewise. A percentage is null where the mean size is within the margin. Agreement between methods doesn't show that they're right.", "quantities": [{"quantity": "the rock salt phase's energy over the wurtzite phase's, in meV per formula unit", "methods_and_checks": ["DFT, from structures that the learned potential PET-MAD proposed. Each semilocal functional has its own relaxations, and any other method is a single point on those of r²SCAN+rVV10. Rock salt's cations are always quasi-random. The nearest checks against measurements follow, for r²SCAN+rVV10. The dopant's share past which rock salt is lower than wurtzite, against where it first appears in films: 33% off on 4 values (mark 25%). This missed our marks. It's 49% against 35 to 40% in AlScN, 37% against 58% in ZnMgO, and 19% against 30% in AlCrN."], "members": [{"member": "AlN", "r²SCAN+rVV10": 425.1, "r²SCAN": 452.5, "PBEsol": 323.5, "LDA": 319.0, "HSE06": 426.0}, {"member": "GaN", "note": "No value, as the rock salt phase distorted past our own limit of 0.40 Å rms."}, {"member": "Al0.75Sc0.25N", "r²SCAN+rVV10": 192.2, "r²SCAN": 235.9, "PBEsol": 118.8, "LDA": 102.5, "HSE06": 210.0}, {"member": "Al0.67Sc0.33N", "r²SCAN+rVV10": 138.1, "r²SCAN": 181.7, "PBEsol": 74.6, "LDA": 56.5, "HSE06": 160.6}, {"member": "Al0.83Sc0.17N", "r²SCAN+rVV10": 254.7, "r²SCAN": 297.3, "PBEsol": 173.3, "LDA": 160.3, "HSE06": 266.9}, {"member": "Ga0.75Sc0.25N", "r²SCAN+rVV10": 303.6, "r²SCAN": 345.7, "PBEsol": 280.0, "LDA": 272.1, "HSE06": 360.1}], "agreement": {"margin": 2.0, "all methods": {"on_each_member's_sign": {"agree": 5, "disagree": 0}, "on_each_pair's_order": {"agree": 10, "disagree": 0}}, "r²SCAN against r²SCAN+rVV10": {"on_each_member's_sign": {"agree": 5, "disagree": 0}, "on_each_pair's_order": {"agree": 10, "disagree": 0}, "mean_difference": 39.9, "mean_absolute_difference_as_percent_of_the_mean_size": 15.2, "mean_absolute_difference_in_changes_between_members_as_percent_of_their_mean_size": 5.0}, "PBEsol against r²SCAN+rVV10": {"on_each_member's_sign": {"agree": 5, "disagree": 0}, "on_each_pair's_order": {"agree": 10, "disagree": 0}, "mean_difference": -68.7, "mean_absolute_difference_as_percent_of_the_mean_size": 26.1, "mean_absolute_difference_in_changes_between_members_as_percent_of_their_mean_size": 25.4}, "LDA against r²SCAN+rVV10": {"on_each_member's_sign": {"agree": 5, "disagree": 0}, "on_each_pair's_order": {"agree": 10, "disagree": 0}, "mean_difference": -80.7, "mean_absolute_difference_as_percent_of_the_mean_size": 30.7, "mean_absolute_difference_in_changes_between_members_as_percent_of_their_mean_size": 23.6}, "HSE06 against r²SCAN+rVV10": {"on_each_member's_sign": {"agree": 5, "disagree": 0}, "on_each_pair's_order": {"agree": 10, "disagree": 0}, "mean_difference": 22.0, "mean_absolute_difference_as_percent_of_the_mean_size": 8.4, "mean_absolute_difference_in_changes_between_members_as_percent_of_their_mean_size": 17.7}}}, {"quantity": "the wurtzite phase's gap, in eV", "methods_and_checks": ["DFT, from structures that the learned potential PET-MAD proposed. Each semilocal functional has its own relaxations, and any other method is a single point on those of r²SCAN+rVV10. The gap counts a defect's level. The nearest checks against measurements follow. The HSE06 gap, against AlScN, AlBN, AlYN and ZnMgO films: 12% off on 13 values (mark 10%); the changes are 39% off; 7 of 8 go the right way. This missed our marks."], "members": [{"member": "AlN", "r²SCAN+rVV10": 3.71, "r²SCAN": 3.74, "PBEsol": 3.1, "LDA": 3.23, "HSE06": 4.45}, {"member": "GaN", "r²SCAN+rVV10": 2.22, "r²SCAN": 2.22, "PBEsol": 1.77, "LDA": 1.95, "HSE06": 3.09}, {"member": "Al0.75Sc0.25N", "r²SCAN+rVV10": 3.23, "r²SCAN": 3.27, "PBEsol": 2.79, "LDA": 2.77, "HSE06": 4.02}, {"member": "Al0.67Sc0.33N", "r²SCAN+rVV10": 3.02, "r²SCAN": 3.06, "PBEsol": 2.61, "LDA": 2.55, "HSE06": 3.84}, {"member": "Al0.83Sc0.17N", "r²SCAN+rVV10": 3.31, "r²SCAN": 3.35, "PBEsol": 2.85, "LDA": 2.89, "HSE06": 4.08}, {"member": "Ga0.75Sc0.25N", "r²SCAN+rVV10": 2.51, "r²SCAN": 2.52, "PBEsol": 2.08, "LDA": 2.21, "HSE06": 3.31}], "agreement": {"margin": 0.03, "all methods": {"on_each_member's_sign": {"agree": 6, "disagree": 0}, "on_each_pair's_order": {"agree": 15, "disagree": 0}}, "r²SCAN against r²SCAN+rVV10": {"on_each_member's_sign": {"agree": 6, "disagree": 0}, "on_each_pair's_order": {"agree": 15, "disagree": 0}, "mean_difference": 0.0267, "mean_absolute_difference_as_percent_of_the_mean_size": 0.9, "mean_absolute_difference_in_changes_between_members_as_percent_of_their_mean_size": 3.0}, "PBEsol against r²SCAN+rVV10": {"on_each_member's_sign": {"agree": 6, "disagree": 0}, "on_each_pair's_order": {"agree": 15, "disagree": 0}, "mean_difference": -0.467, "mean_absolute_difference_as_percent_of_the_mean_size": 15.6, "mean_absolute_difference_in_changes_between_members_as_percent_of_their_mean_size": 10.9}, "LDA against r²SCAN+rVV10": {"on_each_member's_sign": {"agree": 6, "disagree": 0}, "on_each_pair's_order": {"agree": 15, "disagree": 0}, "mean_difference": -0.4, "mean_absolute_difference_as_percent_of_the_mean_size": 13.3, "mean_absolute_difference_in_changes_between_members_as_percent_of_their_mean_size": 15.9}, "HSE06 against r²SCAN+rVV10": {"on_each_member's_sign": {"agree": 6, "disagree": 0}, "on_each_pair's_order": {"agree": 15, "disagree": 0}, "mean_difference": 0.798, "mean_absolute_difference_as_percent_of_the_mean_size": 26.6, "mean_absolute_difference_in_changes_between_members_as_percent_of_their_mean_size": 8.1}}}, {"quantity": "the barrier to uniform reversal by the layered hexagonal structure, in meV per formula unit", "methods_and_checks": ["DFT, from structures that the learned potential PET-MAD proposed. Each semilocal functional has its own relaxations, and any other method is a single point on those of r²SCAN+rVV10. A barrier is its top over the starting state, so it leaves out the larger climb from any lower structure on the way. Barriers have no measured values. The nearest checks against measurements follow, for r²SCAN+rVV10. The steepest slope of a uniform reversal's energy against its polarisation, in stress-free cells, against alloy films' coercive fields: 4.0 times as large on 9 values (mark 50%). This missed our marks. In clamped AlScN it's 6 times. Films switch by nuclei and moving walls. That slope's relative changes, against those of coercive fields: the changes are 39% off; 12 of 14 go the right way. This met our marks."], "members": [{"member": "AlN", "r²SCAN+rVV10": 266.1, "r²SCAN": 274.0, "PBEsol": 217.8, "LDA": 219.3, "HSE06": 260.8}, {"member": "GaN", "r²SCAN+rVV10": 375.9, "r²SCAN": 380.7, "PBEsol": 347.2, "LDA": 360.9, "HSE06": 377.6}, {"member": "Al0.75Sc0.25N", "r²SCAN+rVV10": 142.2, "r²SCAN": 151.1, "PBEsol": 103.0, "LDA": 99.3, "HSE06": 139.2}, {"member": "Al0.67Sc0.33N", "r²SCAN+rVV10": 111.9, "r²SCAN": 120.3, "PBEsol": 79.5, "LDA": 75.7, "HSE06": 110.0}, {"member": "Al0.83Sc0.17N", "r²SCAN+rVV10": 175.1, "r²SCAN": 183.8, "PBEsol": 134.0, "LDA": 131.8, "HSE06": 171.0}, {"member": "Ga0.75Sc0.25N", "r²SCAN+rVV10": 181.2, "r²SCAN": 190.2, "PBEsol": 158.3, "LDA": 159.5, "HSE06": 187.9}], "agreement": {"margin": 2.0, "all methods": {"on_each_member's_sign": {"agree": 6, "disagree": 0}, "on_each_pair's_order": {"agree": 15, "disagree": 0}}, "r²SCAN against r²SCAN+rVV10": {"on_each_member's_sign": {"agree": 6, "disagree": 0}, "on_each_pair's_order": {"agree": 15, "disagree": 0}, "mean_difference": 7.95, "mean_absolute_difference_as_percent_of_the_mean_size": 3.8, "mean_absolute_difference_in_changes_between_members_as_percent_of_their_mean_size": 1.4}, "PBEsol against r²SCAN+rVV10": {"on_each_member's_sign": {"agree": 6, "disagree": 0}, "on_each_pair's_order": {"agree": 15, "disagree": 0}, "mean_difference": -35.4, "mean_absolute_difference_as_percent_of_the_mean_size": 17.0, "mean_absolute_difference_in_changes_between_members_as_percent_of_their_mean_size": 10.1}, "LDA against r²SCAN+rVV10": {"on_each_member's_sign": {"agree": 6, "disagree": 0}, "on_each_pair's_order": {"agree": 15, "disagree": 0}, "mean_difference": -34.3, "mean_absolute_difference_as_percent_of_the_mean_size": 16.4, "mean_absolute_difference_in_changes_between_members_as_percent_of_their_mean_size": 13.6}, "HSE06 against r²SCAN+rVV10": {"on_each_member's_sign": {"agree": 6, "disagree": 0}, "on_each_pair's_order": {"agree": 15, "disagree": 0}, "mean_difference": -0.983, "mean_absolute_difference_as_percent_of_the_mean_size": 1.8, "mean_absolute_difference_in_changes_between_members_as_percent_of_their_mean_size": 4.6}}}, {"quantity": "the barrier on the lowest free path found, in meV per formula unit", "methods_and_checks": ["DFT, from structures that the learned potential PET-MAD proposed. Each semilocal functional has its own relaxations, and any other method is a single point on those of r²SCAN+rVV10. A barrier is its top over the starting state, so it leaves out the larger climb from any lower structure on the way. On a free path the rows of atoms needn't reverse in step, so its barrier depends on the cell's size. The main method is r²SCAN+rVV10. The other methods have only the saddle that is highest in the main one. Barriers have no measured values. The nearest checks against measurements follow, for r²SCAN+rVV10. The steepest slope of a uniform reversal's energy against its polarisation, in stress-free cells, against alloy films' coercive fields: 4.0 times as large on 9 values (mark 50%). This missed our marks. In clamped AlScN it's 6 times. Films switch by nuclei and moving walls. That slope's relative changes, against those of coercive fields: the changes are 39% off; 12 of 14 go the right way. This met our marks."], "members": [{"member": "AlN", "r²SCAN+rVV10": 64.0, "r²SCAN": 61.0, "PBEsol": 62.1, "LDA": 64.6, "HSE06": 59.6}, {"member": "GaN", "r²SCAN+rVV10": 90.2, "r²SCAN": 85.2, "PBEsol": 85.1, "LDA": 90.8, "HSE06": 82.3}, {"member": "Al0.75Sc0.25N", "r²SCAN+rVV10": 48.6, "r²SCAN": 46.4, "PBEsol": 45.4, "LDA": 47.5, "HSE06": 43.6}, {"member": "Al0.67Sc0.33N", "r²SCAN+rVV10": 44.5, "r²SCAN": 42.6, "PBEsol": 42.3, "LDA": 43.0, "HSE06": 40.9}, {"member": "Al0.83Sc0.17N", "r²SCAN+rVV10": 43.6, "r²SCAN": 41.0, "PBEsol": 42.2, "LDA": 44.6, "HSE06": 38.3}, {"member": "Ga0.75Sc0.25N", "r²SCAN+rVV10": 60.2, "r²SCAN": 56.8, "PBEsol": 55.2, "LDA": 58.5, "HSE06": 54.2}], "agreement": {"margin": 2.0, "all methods": {"on_each_member's_sign": {"agree": 6, "disagree": 0}, "on_each_pair's_order": {"agree": 14, "disagree": 0, "too_close_to_tell": 1}}, "r²SCAN against r²SCAN+rVV10": {"on_each_member's_sign": {"agree": 6, "disagree": 0}, "on_each_pair's_order": {"agree": 14, "disagree": 0, "too_close_to_tell": 1}, "mean_difference": -3.02, "mean_absolute_difference_as_percent_of_the_mean_size": 5.2, "mean_absolute_difference_in_changes_between_members_as_percent_of_their_mean_size": 6.4}, "PBEsol against r²SCAN+rVV10": {"on_each_member's_sign": {"agree": 6, "disagree": 0}, "on_each_pair's_order": {"agree": 14, "disagree": 0, "too_close_to_tell": 1}, "mean_difference": -3.13, "mean_absolute_difference_as_percent_of_the_mean_size": 5.4, "mean_absolute_difference_in_changes_between_members_as_percent_of_their_mean_size": 9.5}, "LDA against r²SCAN+rVV10": {"on_each_member's_sign": {"agree": 6, "disagree": 0}, "on_each_pair's_order": {"agree": 14, "disagree": 0, "too_close_to_tell": 1}, "mean_difference": -0.35, "mean_absolute_difference_as_percent_of_the_mean_size": 1.9, "mean_absolute_difference_in_changes_between_members_as_percent_of_their_mean_size": 7.1}, "HSE06 against r²SCAN+rVV10": {"on_each_member's_sign": {"agree": 6, "disagree": 0}, "on_each_pair's_order": {"agree": 14, "disagree": 0, "too_close_to_tell": 1}, "mean_difference": -5.37, "mean_absolute_difference_as_percent_of_the_mean_size": 9.2, "mean_absolute_difference_in_changes_between_members_as_percent_of_their_mean_size": 8.8}}}, {"quantity": "the polarisation that reverses by the layered hexagonal structure, in μC/cm²", "methods_and_checks": ["DFT, from structures that the learned potential PET-MAD proposed. Each semilocal functional has its own relaxations, and any other method is a single point on those of r²SCAN+rVV10. The nearest checks against measurements follow, for r²SCAN+rVV10. The polarisation, against the remanent one of AlScN, AlBN, AlYN, AlGdN, GaScN and ZnMgO films: 7% off on 15 values (mark 10%); the changes are 37% off; 6 of 6 go the right way. This met our marks."], "members": [{"member": "AlN", "r²SCAN+rVV10": 121.2, "r²SCAN": 121.0, "PBEsol": 120.1, "LDA": 121.9}, {"member": "GaN", "r²SCAN+rVV10": 120.7, "r²SCAN": 120.2, "PBEsol": 120.5, "LDA": 122.9}, {"member": "Al0.75Sc0.25N", "r²SCAN+rVV10": 102.6, "r²SCAN": 103.0, "PBEsol": 100.7, "LDA": 101.3}, {"member": "Al0.67Sc0.33N", "r²SCAN+rVV10": 93.2, "r²SCAN": 94.3, "PBEsol": 90.4, "LDA": 89.7}, {"member": "Al0.83Sc0.17N", "r²SCAN+rVV10": 108.9, "r²SCAN": 109.0, "PBEsol": 107.5, "LDA": 108.7}, {"member": "Ga0.75Sc0.25N", "r²SCAN+rVV10": 104.4, "r²SCAN": 104.8, "PBEsol": 104.4, "LDA": 105.6}], "agreement": {"margin": 0.3, "all methods": {"on_each_member's_sign": {"agree": 6, "disagree": 0}, "on_each_pair's_order": {"agree": 14, "disagree": 1}}, "r²SCAN against r²SCAN+rVV10": {"on_each_member's_sign": {"agree": 6, "disagree": 0}, "on_each_pair's_order": {"agree": 15, "disagree": 0}, "mean_difference": 0.217, "mean_absolute_difference_as_percent_of_the_mean_size": 0.4, "mean_absolute_difference_in_changes_between_members_as_percent_of_their_mean_size": 5.1}, "PBEsol against r²SCAN+rVV10": {"on_each_member's_sign": {"agree": 6, "disagree": 0}, "on_each_pair's_order": {"agree": 14, "disagree": 1}, "mean_difference": -1.23, "mean_absolute_difference_as_percent_of_the_mean_size": 1.1, "mean_absolute_difference_in_changes_between_members_as_percent_of_their_mean_size": 9.8}, "LDA against r²SCAN+rVV10": {"on_each_member's_sign": {"agree": 6, "disagree": 0}, "on_each_pair's_order": {"agree": 14, "disagree": 1}, "mean_difference": -0.15, "mean_absolute_difference_as_percent_of_the_mean_size": 1.4, "mean_absolute_difference_in_changes_between_members_as_percent_of_their_mean_size": 18.6}}}]}